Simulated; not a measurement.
{"formula": "Tl2CrSnF6", "space_group": "Pmmn", "property": "Bader charges", "method": {"name": "r²SCAN+U (U = 1 eV on Cr), with Bader's analysis of the density", "program": "our DFT code", "known_error": "In our tests on over 100 crystals, our DFT code's and VASP's mean charges of an element differed by 0.01 e in the median, and by about 0.3 e at most, in perchlorates, where our DFT code's match a calculation with all the electrons."}, "notes": ["A Bader charge is not an oxidation state: in a salt it's usually smaller, and in an alloy it also counts how the atoms share the space.", "Our own script averages the atoms' charges, and gives any maximum of the density on a bond between two like atoms of a non-metal or metalloid to those atoms.", "The values leave out spin–orbit coupling.", "The remaining notes are on the crystal's structure and ground state.", "In our tests on five chlorides and bromides, the gap in r²SCAN with a U was up to 1.5 eV too narrow. We have tested no fluoride, whose gap may be several eV too narrow.", "With spin–orbit coupling a gap in r²SCAN+U is usually too narrow, so it needn't be nearer the real one than the gap without.", "r²SCAN+U can choose the wrong magnetic order, or give one to a crystal that really has none."], "caution": "The crystal's structure or ground state is in some doubt; see the notes after the results.", "structure": {"origin_choice": 2, "cell": {"a": 6.014, "b": 8.911, "c": 6.933}, "sites": [["Tl", "4e", 0.25, 0.5232, 0.2559], ["Cr", "2a", 0.25, 0.25, 0.825], ["Sn", "2b", 0.25, 0.75, 0.7634], ["F", "4e", 0.25, 0.5175, 0.8677], ["F", "4f", 0.0084, 0.25, 0.0282], ["F", "4f", 0.0099, 0.25, 0.6368]], "relaxed_in": "r²SCAN+U (U = 1 eV on Cr)", "starting_structure": "a calculated one from the Alexandria database"}, "values": {"mean_charges_e": {"Tl": 0.85, "Cr": 1.6, "Sn": 1.58, "F": -0.81}, "mean_basin_volumes_Å3": {"Tl": 31.4, "Cr": 10.5, "Sn": 23.4, "F": 14.9}}, "ground_state": {"method": "r²SCAN+U", "program": "our DFT code", "energy_above_hull_meV_per_atom": 123, "magnetic_order": "antiferromagnetic", "kind_of_order_is_decided_in_this_method": false}, "notes_on_the_results": {"notes": ["The remaining notes are on the crystal's structure and ground state.", "The crystal's relaxation moved far from the starting structure.", "The magnetic order is undecided, since the lowest states are too close to rank with confidence.", "The ground state's band edges weren't searched for again with spin–orbit coupling, so its gap with that may be too wide."]}, "run_times": {"this_property": ["Our DFT code, r²SCAN+U single point with Bader charges (40 atoms, 64 k-points, spin-polarised): 2.3 min on 16 vCPUs (Intel Xeon)."]}}